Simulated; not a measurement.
{"formula": "C12H14N4NiO6", "space_group": "P-1", "property": "band gap and magnetic moments under pressure", "method": {"name": "r²SCAN+rVV10, from cells of slightly less and more volume with the shape and atoms relaxed, at 0 K", "program": "dft", "known_error": "In our tests of r²SCAN on nine mostly stiff crystals without moments, the gap's dE/d ln V was on average 1.0 eV from the measured one and its dE/dP 7 meV per GPa, though a soft crystal's error per GPa can be many times that, and those tests say nothing of a magnet's slopes."}, "notes": ["Its molecules, chains or layers are only weakly bound to one another, so the modulus, and any slope per GPa, is rough.", "The remaining notes are on the crystal's structure and ground state.", "Without a U, the gap in r²SCAN+rVV10 of a compound with moments on an open d shell can be several times too narrow.", "r²SCAN+rVV10 can choose the wrong magnetic order, or give one to a crystal that really has none."], "caution": "Some of these results are doubtful; see the notes after them.", "structure": {"cell": {"a": 5.043, "b": 6.29, "c": 11.991, "alpha": 105.03, "beta": 90.41, "gamma": 112.72}, "sites": [["Ni", "1a", 0, 0, 0], ["C", "2i", 0.0083, 0.1121, 0.786], ["C", "2i", 0.0504, 0.1119, 0.6718], ["C", "2i", 0.1485, 0.7532, 0.1408], ["C", "2i", 0.2203, 0.8446, 0.771], ["C", "2i", 0.2596, 0.8441, 0.6556], ["C", "2i", 0.393, 0.6897, 0.5836], ["O", "2i", 0.1744, 0.776, 0.0384], ["O", "2i", 0.2473, 0.6366, 0.1849], ["O", "2i", 0.3859, 0.2869, 0.0709], ["N", "2i", 0.0968, 0.9781, 0.835], ["N", "2i", 0.1748, 0.9791, 0.6066], ["H", "2i", 0.0252, 0.7827, 0.3685], ["H", "2i", 0.2936, 0.7394, 0.8121], ["H", "2i", 0.2248, 0.5255, 0.5269], ["H", "2i", 0.3634, 0.44, 0.104], ["H", "2i", 0.5335, 0.784, 0.5277], ["H", "2i", 0.4854, 0.365, 0.3621], ["H", "2i", 0.5528, 0.3036, 0.027]], "relaxed_in": "r²SCAN+rVV10", "starting_structure": "a measured one from the Crystallography Open Database"}, "values": {"gap_slope_with_pressure_meV_per_GPa": -77.6, "gap_slope_with_log_volume_eV": 1.13, "least_direct_gap_slope_with_log_volume_eV": 0.88, "log_moment_slope_with_log_volume": -0.01, "hydrostatic_bulk_modulus_GPa": 14.6}, "ground_state": {"method": "r²SCAN+rVV10", "program": "dft", "energy_above_hull_meV_per_atom": 168, "band_gap_eV": 1.86, "magnetic_order": "ferromagnetic", "kind_of_order_is_decided_in_this_method": false}, "notes_on_the_results": {"notes": ["With 2% less and more volume (steps of 0.02 in ln V), and the shape and atoms relaxed, in the same magnetic order, the pressure changes by +0.32 and −0.26 GPa, which is a bulk modulus of 14.6 GPa. Each 1% of volume changes a by 0.28%, b by 0.24% and c by 0.24%, and the angles too.", "The r²SCAN+rVV10 gap changes by −24 meV when squeezed and by +21 meV when stretched, so dE/d ln V is 1.13 eV and dE/dP is −77.6 meV per GPa.", "The least direct gap changes by −19 meV when squeezed and by +16 meV when stretched, so its dE/d ln V is 0.88 eV and its dE/dP is −60.4 meV per GPa.", "The integral of the spin density's size, which is 0.06 μB per atom, changes by +0.02% when squeezed and by −0.01% when stretched, so d ln m/d ln V is −0.01. The net moment doesn't change.", "A slope of under 1 eV in the volume is within the method's error, so even its sign is unsure.", "The remaining notes are on the crystal's structure and ground state.", "Its volume ends 8% smaller than in the measured structure from which it began. The calculation leaves out thermal and zero-point expansion.", "The magnetic order is undecided, since the lowest states are too close to rank with confidence."]}, "run_times": {"this_property": ["r²SCAN+rVV10 relaxation in a fixed cell, 11 runs (37 atoms, 140 k-points, spin-polarised): from 50 s (1 step) to 3.1 min (9 steps) on 16 vCPUs (Intel Xeon), summing to 21 min.", "r²SCAN+rVV10 single point with band energies, 3 runs (37 atoms, 140 k-points, bands at 59 k-points, spin-polarised): 37 to 50 s each on 16 vCPUs (Intel Xeon), summing to 2.2 min.", "Together these used 6.3 vCPU-hours."]}}